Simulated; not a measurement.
{"formula": "Ir0.492Rh0.508", "space_group": "Fm-3m", "property": "random alloy", "of": {"alloy": "Ir1-xRhx", "x": 0.508}, "method": {"name": "r²SCAN on a special quasirandom cell of 63 atoms, at 0 K and without the entropy of mixing", "program": "The DFT code, and icet 4.0 for the arrangement", "known_error": "In our tests on six alloys of two metals, the mixing energy missed the measured or fitted one by 17 meV per atom on average, and by 48 in Cu–Au."}, "notes": ["Neither end member was found to have moments, and the cell was calculated without spin.", "The distances are means over each shared site's 12 nearest atoms.", "The formation energy is relative to fcc Rh and fcc Ir.", "Our list of phases has no other structure of this formula, so none was compared."], "structure": {"cell": {"a": 3.821}, "sites": [[{"Ir": 0.492, "Rh": 0.508}, "4a", 0, 0, 0]], "relaxed_in": "r²SCAN", "starting_structure": "one between the relaxed Ir and Rh, both begun in the structure of Ir, which is a measured one from the Crystallography Open Database"}, "values": {"mixing_energy_meV_per_atom": -22.9, "interaction_parameter_eV_per_shared_site": -0.092, "formation_energy_eV_per_atom": -0.023, "density_g_per_cm3": 17.48, "volume_Å3_per_atom": 13.95, "volume_above_vegards_law_percent": -0.1, "mean_nearest_neighbour_distances_Å": {"Ir–Ir": 2.7, "Ir–Rh": 2.7, "Rh–Rh": 2.7}}, "ground_state": {"method": "r²SCAN", "program": "dft", "energy_above_hull_meV_per_atom": 4}, "notes_on_the_results": {"notes": ["Among measured and predicted phases the hull is of Rh4Ir5 (I4/mmm) and Rh2Ir (Immm), and lies 27 meV per atom below the end members in this structure, from which the mixing energy is taken.", "The mixing energy takes the end members on their usual meshes, and would be −22.3 meV per atom with them on the cell's own k-points. In our tests on small cells of metals, the k-points left errors of up to 4 meV per atom in the mixing energy.", "The structure is the supercell's average, in Ir's symmetry, and the atoms lie up to 0.02 Å from its sites. A learned potential took the relaxation's first steps, and DFT finished it."]}, "run_times": {"this_property": ["r²SCAN single point, 12 runs: from 1 s (1 atom, 16×16×16 k-mesh, light settings) to 24 s (1 atom, 7,560 k-points) on 4 vCPUs (AMD EPYC), summing to 87 s.", "r²SCAN single point (63 atoms, 120 k-points): 21 min on 16 vCPUs (AMD EPYC).", "r²SCAN relaxation, 4 runs (1 atom): from 4 s (18×18×18 k-mesh, 5 steps) to 6 s (19×19×19 k-mesh, 4 steps) on 4 vCPUs (AMD EPYC), summing to 20 s.", "r²SCAN relaxation (63 atoms, 60 k-points, 4 steps): 47 min on 16 vCPUs (AMD EPYC).", "r²SCAN single point with band energies, 2 runs (1 atom, bands at 413 k-points): 2 s (14×14×14 k-mesh) and 2 s (15×15×15 k-mesh) on 4 vCPUs (AMD EPYC).", "r²SCAN single point with density of states (1 atom, 21×21×21 k-mesh): 2 s on 4 vCPUs (AMD EPYC).", "r²SCAN+SOC single point with density of states (1 atom, 21×21×21 k-mesh): 8 s on 4 vCPUs (AMD EPYC).", "The learned potential PET-MAD, first guess at the structure, which DFT may not use (1 atom): 12 s on 4 vCPUs (AMD EPYC).", "The learned potential PET-MAD, relaxations of the shaken end members, with the choice of their supercell (63 atoms): 55 s on 4 vCPUs (AMD EPYC).", "icet and the learned potential PET-MAD, search for a special quasirandom structure, and its relaxation to start DFT from (63 atoms): 31 s on 4 vCPUs (AMD EPYC).", "Together these used 18 vCPU-hours.", "Of these, the runs added for a random alloy's supercell used 18 vCPU-hours.", "Its runs, timed or not, include those on its pure end members."]}}